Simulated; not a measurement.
{"material": "amorphous SiO₂/largely crystalline HfO₂ with an oxide layer of Hg", "family": "dipole layers between amorphous silica and largely crystalline hafnia", "design": {"dopant": "Hg", "codopant": null, "share": 50}, "added_cations_1e14_per_cm2": {"Hg": 7.26}, "method": "Learned potentials made this structure. NEP89 quenched the two films, and PET-MAD relaxed them, and then, with every mass set to 25 u, melted the middle of the stack at 5000 K, held it at 3200 K for 4.5 ps, cooled it to 1400 K in 9 ps and then to 100 K, and relaxed it. r²SCAN at 500 eV (PAW, Γ point, dipole correction) then relaxed it for up to 12 steps, towards 0.12 eV/Å. Atoms tagged 0 stayed where the potentials put them, and those tagged 2 moved as one body. The undoped stacks' and crystalline oxides' values were calculated beforehand in the DFT code, with the same PAW files. A threshold shift is the vacuum step of a blank, which is the same stack with a layer of HfO₂, less this stack's.", "check_against_measurements": "This method missed its check: for six elements, differences between mean shifts were 0.32 V off, where 0.25 was allowed and predicting no change gives 0.44. That supports a large change's direction, and not its size. The other quantities are unchecked. No measured shift was compared for Hg.", "limits": "There is no silicon channel, gate metal or fixed charge, and the layer was put at the interface by hand. The potentials have no explicit long-range electrostatics. PET-MAD's energies favour large dipoles more than r²SCAN's do, so it probably exaggerates differences between layers. The slab's free faces can set its gap. The melt's height is fixed by an assumed volume for each oxide, which the added thickness mostly repeats.", "note": "This is one small glass. Its step scatters from glass to glass by 0.6 to 1.2 V, depending on the layer, so only the mean of many is a prediction. A state's shares are as the DFT code divides it among the atoms, and another division would give other shares.", "zero_of_the_shifts": "The blank only adds HfO₂ to HfO₂, which should shift nothing, yet its vacuum step lies 0.26 ± 0.05 V from that of the stack with no layer, for an unknown cause. So the zero of these shifts is unsure by about that much, and those from the blank were mostly more negative than the measured ones.", "r2SCAN": {"vacuum_step_hafnia_less_silica_eV": -3.309, "slab_gap_eV": 1.594, "highest_filled_state_shares": {"O": 0.96, "Si": 0.04, "Hf": 0.0, "Hg": 0.0}, "lowest_empty_state_shares": {"O": 0.51, "Si": 0.01, "Hf": 0.06, "Hg": 0.42}, "threshold_shift_V": 2.561, "largest_force_left_eV_per_angstrom": 0.116, "dopants": {"Hg": {"effective_coordination_number": 2.08, "oxygen_bond_angstrom": 2.019, "share_of_its_oxygens_on_Si": 0.31, "share_of_its_oxygens_on_Hf": 0.54}}, "Si_O_Si_bridges": 46, "oxygens_on_one_Si": 5, "O_O_bonds": 0}, "structure_from_the_learned_potentials": {"cell_angstrom": [10.5, 10.5, 29.0], "elements": "O Si Si O Si Si O O O O O O O O Si Si O Si O O Si O Si O O O O O O O O O Si Si Si Si O Si O O O O O O O O O Si Si Si O O Si O Si Si Si O O Si O Si O O O O O O O O Si O O O O Hf O Hf Hf O O Hf O O Hf O O O O O O O O O Hf O O O O Hf Hf O Hf Hf Hf O O Hf O Hf O O Hf Hf Hf O Hf O Hf Hf O Hf O O O O O O O O O O O O Hf O O Hf O O Hf Hf O O Hg O O Hg O Hg O Hg Hg O Hg Hg O O O Hg", "tags": "0011110101001001111010101000011110000011100111111000010001011110000010012121122121112112222211121212122112222122222112121111111221211112222112121111111111111111", "positions_angstrom": [[3.792, 8.636, 7.634], [7.759, 6.128, 5.901], [9.202, 1.253, 9.38], [5.301, 9.07, 12.468], [10.374, 8.857, 8.872], [2.154, 9.445, 10.872], [2.529, 9.743, 5.705], [4.093, 5.099, 9.835], [0.84, 8.974, 7.508], [9.618, 7.424, 8.872], [9.82, 1.981, 8.036], [0.315, 0.647, 6.016], [0.783, 8.904, 10.233], [5.934, 2.507, 5.61], [5.158, 8.145, 8.375], [5.812, 1.346, 11.436], [8.534, 3.752, 11.996], [3.23, 0.986, 9.025], [4.212, 3.292, 14.817], [5.305, 6.587, 7.993], [2.88, 1.489, 11.823], [7.894, 6.068, 7.512], [5.002, 5.104, 11.181], [7.062, 10.428, 5.565], [5.573, 2.575, 10.355], [6.581, 5.103, 5.453], [7.075, 1.338, 7.762], [5.059, 8.904, 5.327], [7.426, 7.683, 5.492], [5.165, 8.194, 9.962], [2.949, 8.188, 11.509], [6.036, 0.237, 10.249], [8.094, 5.058, 11.165], [0.003, 4.905, 6.04], [1.467, 10.311, 6.789], [2.9, 5.617, 5.834], [6.392, 8.9, 7.632], [5.436, 4.038, 5.918], [4.529, 4.064, 12.315], [4.833, 6.529, 11.964], [7.801, 1.947, 9.807], [0.161, 3.307, 5.886], [8.515, 2.015, 5.714], [2.907, 6.454, 17.632], [1.988, 0.131, 11.984], [9.78, 1.482, 10.955], [2.781, 1.974, 10.266], [8.662, 2.115, 12.013], [6.17, 1.519, 9.134], [7.073, 1.446, 6.144], [10.377, 5.223, 7.638], [4.625, 1.343, 8.342], [3.629, 8.592, 5.998], [8.934, 5.001, 9.789], [6.535, 8.962, 5.993], [9.963, 1.967, 6.416], [4.356, 5.309, 8.257], [2.4, 2.631, 12.872], [9.2, 5.596, 5.318], [3.425, 3.762, 13.463], [3.167, 10.032, 9.763], [4.57, 8.038, 11.437], [9.379, 10.149, 9.01], [1.372, 5.433, 5.366], [4.016, 4.548, 5.247], [2.956, 5.472, 7.459], [5.168, 4.098, 7.533], [2.117, 0.875, 7.863], [9.354, 2.006, 13.53], [3.246, 7.139, 5.426], [9.157, 5.873, 8.491], [7.142, 1.507, 12.388], [4.313, 7.449, 23.753], [2.605, 3.946, 18.028], [0.816, 10.263, 23.708], [5.979, 10.328, 19.678], [4.339, 9.041, 20.107], [0.815, 3.643, 22.218], [4.316, 8.895, 22.231], [0.457, 2.94, 16.122], [6.067, 5.058, 21.737], [2.542, 5.387, 19.547], [7.849, 6.428, 20.008], [9.849, 1.563, 18.599], [4.314, 3.642, 22.221], [2.189, 1.455, 18.527], [0.763, 7.198, 14.568], [6.067, 10.308, 21.747], [0.814, 5.009, 23.693], [7.813, 10.263, 23.708], [7.817, 5.01, 23.694], [2.565, 5.057, 21.738], [9.508, 4.059, 18.092], [9.158, 9.341, 17.906], [2.673, 10.266, 19.54], [7.812, 2.205, 23.749], [6.113, 9.058, 18.117], [7.812, 7.45, 23.752], [7.517, 1.088, 19.389], [6.064, 6.305, 23.323], [7.744, 7.794, 18.546], [4.313, 2.203, 23.752], [0.815, 8.897, 22.234], [0.797, 2.914, 18.099], [7.961, 2.743, 18.368], [2.566, 2.528, 21.936], [9.565, 7.782, 21.942], [7.815, 8.896, 22.232], [9.564, 10.309, 21.752], [6.057, 5.154, 19.631], [6.064, 7.782, 21.941], [2.564, 10.309, 21.749], [9.564, 6.304, 23.324], [9.563, 1.062, 23.332], [2.564, 6.305, 23.323], [0.782, 9.628, 19.987], [9.674, 5.41, 19.642], [0.815, 2.205, 23.748], [9.455, 10.412, 19.609], [6.064, 1.058, 23.33], [1.434, 10.289, 15.119], [9.31, 3.142, 15.088], [4.433, 1.094, 19.703], [5.116, 7.266, 15.966], [0.814, 3.879, 20.008], [6.036, 3.573, 18.171], [7.801, 3.879, 20.072], [9.564, 2.53, 21.938], [4.319, 10.261, 23.705], [6.247, 6.46, 18.053], [4.316, 5.009, 23.694], [4.327, 6.43, 19.728], [9.234, 6.62, 17.902], [4.654, 1.451, 16.871], [4.413, 7.743, 18.141], [9.566, 5.057, 21.736], [6.063, 2.53, 21.937], [7.814, 3.644, 22.219], [2.565, 7.783, 21.941], [4.309, 3.911, 20.08], [4.117, 2.604, 18.415], [2.565, 1.06, 23.331], [7.824, 9.136, 20.128], [0.815, 7.449, 23.752], [6.053, 2.624, 15.299], [8.382, 6.426, 11.978], [7.903, 2.31, 16.276], [6.754, 5.985, 15.593], [2.522, 5.038, 13.886], [9.919, 6.766, 13.154], [8.409, 4.934, 15.11], [0.12, 9.832, 16.51], [10.293, 6.81, 16.242], [0.869, 6.429, 19.685], [2.742, 5.714, 15.747], [5.126, 8.311, 14.258], [3.052, 9.219, 17.924], [6.545, 5.043, 10.766], [4.435, 1.186, 12.296], [3.07, 0.616, 15.901]]}, "structure_after_r2SCAN": {"cell_angstrom": [10.5, 10.5, 29.0], "elements": "O Si Si O Si Si O O O O O O O O Si Si O Si O O Si O Si O O O O O O O O O Si Si Si Si O Si O O O O O O O O O Si Si Si O O Si O Si Si Si O O Si O Si O O O O O O O O Si O O O O Hf O Hf Hf O O Hf O O Hf O O O O O O O O O Hf O O O O Hf Hf O Hf Hf Hf O O Hf O Hf O O Hf Hf Hf O Hf O Hf Hf O Hf O O O O O O O O O O O O Hf O O Hf O O Hf Hf O O Hg O O Hg O Hg O Hg Hg O Hg Hg O O O Hg", "tags": "0011110101001001111010101000011110000011100111111000010001011110000010012121122121112112222211121212122112222122222112121111111221211112222112121111111111111111", "positions_angstrom": [[3.792, 8.636, 7.634], [7.759, 6.128, 5.901], [9.319, 1.172, 9.352], [5.268, 8.853, 12.589], [10.395, 8.81, 8.854], [2.176, 9.358, 10.847], [2.529, 9.743, 5.705], [4.056, 5.034, 9.816], [0.84, 8.974, 7.508], [9.618, 7.403, 8.892], [9.82, 1.981, 8.036], [0.315, 0.647, 6.016], [0.796, 8.856, 10.216], [5.934, 2.507, 5.61], [5.158, 8.145, 8.375], [5.838, 1.201, 11.394], [8.487, 3.59, 11.891], [3.228, 0.958, 9.024], [4.485, 3.216, 14.748], [5.305, 6.587, 7.993], [2.92, 1.35, 11.831], [7.894, 6.068, 7.512], [4.998, 4.99, 11.124], [7.062, 10.428, 5.565], [5.653, 2.469, 10.347], [6.581, 5.103, 5.453], [7.075, 1.338, 7.762], [5.059, 8.904, 5.327], [7.426, 7.683, 5.492], [5.182, 8.154, 9.979], [2.959, 8.087, 11.462], [6.052, 0.127, 10.175], [8.06, 4.925, 11.117], [0.003, 4.905, 6.04], [1.467, 10.311, 6.789], [2.9, 5.617, 5.834], [6.392, 8.9, 7.632], [5.436, 4.038, 5.918], [4.575, 3.902, 12.226], [4.822, 6.394, 11.94], [7.917, 1.782, 9.93], [0.161, 3.307, 5.886], [8.515, 2.015, 5.714], [2.993, 5.792, 17.674], [2.021, 0.008, 11.995], [9.969, 1.406, 10.866], [2.814, 1.916, 10.304], [8.642, 1.956, 11.763], [6.145, 1.429, 9.104], [7.073, 1.446, 6.144], [10.377, 5.223, 7.638], [4.625, 1.343, 8.342], [3.629, 8.592, 5.998], [8.948, 4.982, 9.781], [6.535, 8.962, 5.993], [9.963, 1.967, 6.416], [4.356, 5.309, 8.257], [2.514, 2.436, 12.962], [9.2, 5.596, 5.318], [3.57, 3.584, 13.44], [3.177, 9.996, 9.752], [4.574, 7.915, 11.437], [9.393, 10.089, 8.956], [1.372, 5.433, 5.366], [4.016, 4.548, 5.247], [2.956, 5.472, 7.459], [5.168, 4.098, 7.533], [2.117, 0.875, 7.863], [9.372, 1.768, 13.31], [3.246, 7.139, 5.426], [9.157, 5.873, 8.491], [7.15, 1.332, 12.357], [4.462, 6.671, 23.618], [2.744, 3.234, 17.889], [0.965, 9.485, 23.573], [6.158, 9.564, 19.542], [4.485, 8.273, 19.963], [0.964, 2.865, 22.083], [4.465, 8.117, 22.096], [0.619, 2.29, 15.982], [6.217, 4.28, 21.601], [2.684, 4.625, 19.449], [7.971, 5.647, 19.896], [10.002, 0.797, 18.439], [4.464, 2.864, 22.085], [2.335, 0.726, 18.384], [0.76, 6.904, 14.52], [6.216, 9.53, 21.611], [0.964, 4.231, 23.558], [7.962, 9.484, 23.572], [7.966, 4.232, 23.558], [2.715, 4.279, 21.602], [9.637, 3.3, 17.948], [9.276, 8.578, 17.752], [2.829, 9.525, 19.345], [7.962, 1.427, 23.614], [6.282, 8.311, 17.99], [7.962, 6.672, 23.616], [7.679, 0.306, 19.221], [6.213, 5.527, 23.188], [7.884, 7.003, 18.428], [4.462, 1.425, 23.616], [0.964, 8.118, 22.098], [0.942, 2.176, 17.934], [8.112, 1.973, 18.198], [2.715, 1.75, 21.8], [9.714, 7.004, 21.806], [7.964, 8.118, 22.097], [9.713, 9.531, 21.616], [6.192, 4.369, 19.494], [6.213, 7.004, 21.805], [2.714, 9.531, 21.613], [9.713, 5.525, 23.188], [9.712, 0.283, 23.197], [2.714, 5.526, 23.188], [0.943, 8.872, 19.827], [9.807, 4.625, 19.519], [0.964, 1.427, 23.612], [9.612, 9.636, 19.439], [6.214, 0.279, 23.195], [1.347, 9.821, 14.878], [9.429, 2.61, 14.995], [4.626, 0.314, 19.414], [5.18, 6.611, 15.863], [0.948, 3.102, 19.876], [6.178, 2.802, 18.04], [7.953, 3.086, 19.935], [9.713, 1.752, 21.802], [4.468, 9.483, 23.57], [6.363, 5.703, 17.937], [4.465, 4.23, 23.558], [4.497, 5.651, 19.66], [9.39, 5.846, 17.821], [4.644, 0.918, 16.491], [4.57, 7.012, 18.08], [9.715, 4.279, 21.6], [6.212, 1.751, 21.802], [7.963, 2.866, 22.083], [2.715, 7.005, 21.806], [4.441, 3.118, 19.945], [4.25, 1.878, 18.2], [2.714, 0.282, 23.196], [7.99, 8.356, 20.0], [0.964, 6.671, 23.617], [6.179, 2.092, 15.048], [8.281, 6.24, 12.044], [8.018, 1.656, 16.108], [6.801, 5.361, 15.423], [2.655, 4.857, 13.84], [9.881, 6.528, 13.134], [8.536, 4.402, 15.057], [0.15, 9.205, 16.308], [10.392, 6.196, 16.148], [0.995, 5.645, 19.623], [2.78, 5.273, 15.757], [5.149, 7.816, 14.258], [3.244, 8.522, 17.739], [6.527, 4.959, 10.668], [4.482, 1.006, 12.26], [3.014, 0.105, 15.605]]}, "run_times": ["melt and quench of 2 cells with the learned potential PET-MAD, 64 runs (160 atoms): 2,447 to 7,797 s each on 4 vCPUs (AMD EPYC, Intel Xeon).", "r²SCAN relaxation, 121 runs (160 atoms): 114 to 1,939 s each on 16 vCPUs (AMD EPYC, Intel Xeon).", "HSE06 single point, 3 runs (160 atoms): 553 to 1,151 s each on 16 vCPUs (AMD EPYC, Intel Xeon)."]}